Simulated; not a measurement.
{"formula": "Ag6Zn2Al3", "space_group": "R-3m", "property": "relaxed structure and formation energy", "method": {"name": "r²SCAN", "program": "dft", "known_error": "On alloys and other crystals with few anions or none in our tests, it missed measured formation enthalpies by 0.05 eV per atom and volumes by 1.5% on average. Its competing phases and elements may have used any of our builds. Put on one zero, their energies agreed within 0.13 meV per atom in nine of ten, but about one magnetic run in fifty ended in another state."}, "notes": ["A learned potential took the relaxation's first steps, and DFT finished it. No distortion of lower symmetry was looked for, except any that an order of spins or orbitals brings, so the crystal may be unstable against one.", "The hull is built from a list of measured and predicted phases of these elements, in the same method. Most of those were relaxed by a learned potential and then loosely by DFT, which in a few left the potential's cell as it was.", "In our tests the cohesive energies of 22 transition metals missed by 0.4 eV per atom on average, and a compound carries its elements' errors in proportion.", "The states at the Fermi level are averaged over about 0.1 eV.", "A label such as Ag1 counts that element's sites, in the structure's order.", "The formation energy is relative to fcc Ag, hcp Zn and fcc Al.", "Our list of phases has no other structure of this formula, so none was compared."], "structure": {"cell": {"a": 2.897, "c": 73.807}, "sites": [["Ag", "6c", 0, 0, 0.0909], ["Ag", "6c", 0, 0, 0.1829], ["Ag", "6c", 0, 0, 0.3637], ["Zn", "6c", 0, 0, 0.4542], ["Al", "3a", 0, 0, 0], ["Al", "6c", 0, 0, 0.2726]], "relaxed_in": "r²SCAN", "before_relaxation": {"source": "a calculated one from the Alexandria database", "space_group": "R-3m", "cell": {"a": 2.933, "c": 74.484}, "sites": [["Ag", "6c", 0, 0, 0.0906], ["Ag", "6c", 0, 0, 0.183], ["Ag", "6c", 0, 0, 0.3636], ["Zn", "6c", 0, 0, 0.4541], ["Al", "3a", 0, 0, 0], ["Al", "6c", 0, 0, 0.2728]]}}, "values": {"formation_energy_eV_per_atom": -0.013, "energy_above_hull_meV_per_atom": 39, "cohesive_energy_eV_per_atom": 2.83, "band_gap_eV": 0.0, "states_at_fermi_level_per_eV_per_atom": 0.3, "unenhanced_sommerfeld_coefficient_mJ_per_K2_per_mol_of_atoms": 0.7, "density_g_per_cm3": 7.97, "volume_Å3_per_atom": 16.26, "magnetic_order": "none", "dimensions_of_bonding": 3, "is_polar": false, "nearest_neighbours_Å": {"Ag–Zn": 2.75, "Ag–Al": 2.79}, "neighbours": {"Ag1": "3 Zn at 2.77 Å, 3 Al at 2.79 Å and 6 Ag at 2.90 Å [cuboctahedron]", "Ag2": "3 Zn at 2.75 Å and 9 Ag (6 at 2.90 and 3 at 2.92 Å) [cuboctahedron]", "Ag3": "6 Al at 2.80 Å and 6 Ag at 2.90 Å [cuboctahedron]", "Zn": "6 Ag (3 at 2.75 and 3 at 2.77 Å) and 6 Zn at 2.90 Å [cuboctahedron]", "Al1": "6 Ag at 2.80 Å and 6 Al at 2.90 Å [cuboctahedron]", "Al2": "6 Ag (3 at 2.79 and 3 at 2.80 Å) and 6 Al at 2.90 Å [cuboctahedron]"}, "lowest_mixture_of_other_formulas": [{"formula": "AgAl", "space_group": "Pmmn", "share_of_atoms": 0.364, "formation_energy_eV_per_atom": -0.043, "structure_is_from": "Alexandria"}, {"formula": "Ag3Al", "space_group": "R3", "share_of_atoms": 0.364, "formation_energy_eV_per_atom": -0.064, "structure_is_from": "the Materials Project"}, {"formula": "AgZn2", "space_group": "Fd-3m", "share_of_atoms": 0.273, "formation_energy_eV_per_atom": -0.048, "structure_is_by_analogy": true}], "energy_above_that_mixture_meV_per_atom": 39}, "notes_on_the_results": {"notes": ["No lower state came from starting with parallel spins."]}, "run_times": {"relaxation_and_ground_state": ["The learned potential PET-MAD, first guess at the structure, which DFT may not use (11 atoms): 14 s on 4 vCPUs (AMD EPYC).", "r²SCAN single point, 5 runs (11 atoms): from 8 s (196 k-points, light settings) to 18 s (625 k-points) on 4 vCPUs (AMD EPYC), summing to 63 s.", "r²SCAN relaxation, 2 runs (11 atoms, 5 steps): 9 s (256 k-points) and 13 s (625 k-points) on 16 vCPUs (AMD EPYC).", "r²SCAN single point with band energies (11 atoms, 361 k-points, bands at 136 k-points): 11 s on 16 vCPUs (AMD EPYC).", "Together these used 14 vCPU-minutes."]}}